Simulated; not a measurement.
{"formula": "ZrNb(PO4)3", "space_group": "R3c", "property": "electric field gradients and quadrupole couplings", "method": {"name": "r²SCAN", "program": "dft", "known_error": "In our tests on 74 crystals, 83 quadrupole couplings of various elements lay typically 10% from the measured ones, and within 25% four times in five, though small ones can be far off."}, "notes": ["The gradients are for atoms at rest. Vzz is the tensor's principal value of largest size. A coupling is the size of eQVzz/h, for the isotope's tabulated quadrupole moment Q (Stone, IAEA, INDC(NDS)-0833, 2021). A site's number counts its element's sites in the structure's order.", "The remaining notes are on the crystal's structure and ground state.", "In a wide-gap oxide of Ti, V, Nb, Ta, Mo or W, the gap in r²SCAN is typically 0 to 15% below the measured edge of absorption, by our tests."], "structure": {"cell": {"a": 8.811, "c": 22.519}, "sites": [["Zr", "6a", 0, 0, -0.0022], ["Nb", "6a", 0, 0, 0.2159], ["P", "18b", 0.0584, 0.3805, 0.2749], ["O", "18b", 0.0201, 0.1954, 0.5537], ["O", "18b", 0.0463, 0.2002, 0.2653], ["O", "18b", 0.1418, 0.458, 0.6182], ["O", "18b", 0.1755, 0.4663, 0.3299]], "relaxed_in": "r²SCAN", "starting_structure": "a calculated one from the Materials Project"}, "values": {"sites": {"Zr": {"Vzz_1e21_V_per_m2": 3.88, "asymmetry": 0.0, "isotope": "91Zr", "quadrupole_coupling_size_MHz": 16.5, "highest_NQR_line_MHz": 4.96}, "Nb": {"Vzz_1e21_V_per_m2": 0.33, "asymmetry": 0.0, "Vzz_axis": "along c", "isotope": "93Nb", "quadrupole_coupling_size_MHz": 2.54, "highest_NQR_line_MHz": 0.424}, "P": {"Vzz_1e21_V_per_m2": -2.23, "asymmetry": 0.46}, "O1": {"Vzz_1e21_V_per_m2": 9.13, "asymmetry": 0.06, "isotope": "17O", "quadrupole_coupling_size_MHz": 5.65, "highest_NQR_line_MHz": 1.69}, "O2": {"Vzz_1e21_V_per_m2": 9.45, "asymmetry": 0.09, "isotope": "17O", "quadrupole_coupling_size_MHz": 5.85, "highest_NQR_line_MHz": 1.75}, "O3": {"Vzz_1e21_V_per_m2": 9.16, "asymmetry": 0.06, "isotope": "17O", "quadrupole_coupling_size_MHz": 5.67, "highest_NQR_line_MHz": 1.7}, "O4": {"Vzz_1e21_V_per_m2": 9.94, "asymmetry": 0.08, "isotope": "17O", "quadrupole_coupling_size_MHz": 6.15, "highest_NQR_line_MHz": 1.84}}}, "ground_state": {"method": "r²SCAN", "program": "dft", "energy_above_hull_meV_per_atom": 0, "magnetic_order": "none"}, "notes_on_the_results": {"notes": ["By Löwdin's projections, Nb's d orbitals hold 2.88 electrons, and dxy + dx²−y² − (dxz + dyz)/2 − dz² is +0.01, with z along the axis of Vzz. These counts move charge from anions to cations, so they compare only between sites with like neighbours, and to about 0.03 electron. A positive imbalance makes Vzz more positive, but uneven p orbitals, which aren't counted, often outweigh it."]}, "run_times": {"this_property": ["r²SCAN single point with electric field gradients (34 atoms, 108 k-points): 16 s on 16 vCPUs (AMD EPYC).", "r²SCAN single point (34 atoms, 108 k-points): 20 s on 16 vCPUs (AMD EPYC).", "Together these used 9.6 vCPU-minutes."]}}